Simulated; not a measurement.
{"formula": "Mg2RhAl", "space_group": "P4mm", "property": "Bader charges", "method": {"name": "r²SCAN, with Bader's analysis of the density", "program": "our DFT code", "known_error": "In our tests on over 100 crystals, our DFT code's and VASP's mean charges of an element differed by 0.01 e in the median, and by about 0.3 e at most, in perchlorates, where our DFT code's match a calculation with all the electrons."}, "notes": ["Sites are numbered by element in the order of the structure's list, and are given only where an element's atoms differ by 0.05 e or more.", "A Bader charge is not an oxidation state: in a salt it's usually smaller, and in an alloy it also counts how the atoms share the space.", "Our own script averages the atoms' charges, and gives any maximum of the density on a bond between two like atoms of a non-metal or metalloid to those atoms.", "Electrons between the atoms, as in an electride, count as an atom's unless the density has a maximum there."], "values": {"mean_charges_e": {"Mg": 1.2, "Rh": -2.84, "Al": 0.44}, "charges_of_unlike_sites_e": {"Mg1": 0.93, "Mg2": 1.47}, "mean_basin_volumes_Å3": {"Mg": 9.7, "Rh": 31.0, "Al": 18.1}}, "structure": {"cell": {"a": 3.12, "c": 7.044}, "sites": [["Mg", "1a", 0, 0, 0], ["Mg", "1b", 0.5, 0.5, 0.3195], ["Rh", "1a", 0, 0, 0.5576], ["Al", "1b", 0.5, 0.5, 0.726]], "relaxed_in": "r²SCAN", "starting_structure": "a calculated one from the Alexandria database"}, "ground_state": {"method": "r²SCAN", "program": "our DFT code", "energy_above_hull_meV_per_atom": 103, "magnetic_order": "none"}, "run_times": {"this_property": ["Our DFT code, r²SCAN single point with Bader charges (4 atoms, 3,072 k-points): 32 s on 4 vCPUs (Intel Xeon)."]}}